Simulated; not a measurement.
{"formula": "CsGdW2O8", "space_group": "P-3m1", "property": "relaxed structure and formation energy", "method": {"name": "r²SCAN", "program": "dft", "known_error": "On oxides and halides in our tests, it missed measured formation enthalpies by 0.07 eV per atom and volumes by 1% on average. Its competing phases and elements may have used any of our builds. Put on one zero, their energies agreed within 0.13 meV per atom in nine of ten, but about one magnetic run in fifty ended in another state."}, "notes": ["The values with spin–orbit coupling rest on a further run, with no atom moved and the spins started along c. All the others leave it out.", "The hull is built from a list of measured and predicted phases of these elements, in the same method. Most of those were relaxed by a learned potential and then loosely by DFT, which in a few left the potential's cell as it was.", "In our tests the cohesive energies of 22 transition metals missed by 0.4 eV per atom on average, and a compound carries its elements' errors in proportion.", "A label such as O1 counts that element's sites, in the structure's order.", "The formation energy is relative to bcc Cs, ferromagnetic hcp Gd, bcc W and O₂ molecules.", "In a wide-gap oxide of Ti, V, Nb, Ta, Mo or W, the gap in r²SCAN is typically 0 to 15% below the measured edge of absorption, by our tests.", "r²SCAN can choose the wrong magnetic order, or give one to a crystal that really has none."], "caution": "Some of these results are doubtful; see the notes after them.", "values": {"formation_energy_eV_per_atom": -2.702, "energy_above_hull_meV_per_atom": 32, "cohesive_energy_eV_per_atom": 6.32, "band_gap_eV": 5.05, "gap_is_direct": false, "least_direct_gap_eV": 5.11, "density_g_per_cm3": 4.96, "volume_Å3_per_atom": 21.9, "magnetic_order": "ferromagnetic", "kind_of_order_is_decided_in_this_method": false, "net_moment_μB_per_formula_unit": 7.0, "formation_energy_with_spin_orbit_eV_per_atom": -2.694, "band_gap_with_spin_orbit_eV": 4.95, "dimensions_of_bonding": 3, "is_polar": false, "nearest_neighbours_Å": {"W–O": 1.74, "Gd–O": 2.28, "Cs–O": 3.27}, "neighbours": {"Cs": "12 O (6 at 3.27 and 6 at 3.53 Å)", "Gd": "6 O at 2.28 Å [GdO₆ octahedron, angles 87 to 93°]", "W": "4 O (1 at 1.74 and 3 at 1.79 Å) [WO₄ tetrahedron]", "O1": "1 W at 1.74 Å and 3 Cs at 3.53 Å", "O2": "1 W at 1.79 Å, 1 Gd at 2.28 Å and 1 Cs at 3.27 Å"}, "lowest_mixture_of_other_formulas": [{"formula": "Cs6W11O36", "space_group": "R-3c", "share_of_atoms": 0.552, "formation_energy_eV_per_atom": -2.405}, {"formula": "Gd2WO6", "space_group": "P2/c", "share_of_atoms": 0.375, "formation_energy_eV_per_atom": -3.247, "structure_is_by_analogy": true}, {"formula": "Cs2WO4", "space_group": "Pnma", "share_of_atoms": 0.073, "formation_energy_eV_per_atom": -2.377, "structure_is_from": "the Materials Project"}], "energy_above_that_mixture_meV_per_atom": 17}, "structure": {"cell": {"a": 6.072, "c": 8.232}, "sites": [["Cs", "1a", 0, 0, 0], ["Gd", "1b", 0, 0, 0.5], ["W", "2d", "1/3", "2/3", 0.261], ["O", "2d", "1/3", "2/3", 0.0499], ["O", "6i", 0.172, 0.828, 0.3307]], "relaxed_in": "r²SCAN", "before_relaxation": {"source": "a calculated one from the Open Quantum Materials Database", "space_group": "P-3m1", "cell": {"a": 6.022, "c": 7.983}, "sites": [["Cs", "1a", 0, 0, 0], ["Gd", "1b", 0, 0, 0.5], ["W", "2d", "1/3", "2/3", 0.2496], ["O", "2d", "1/3", "2/3", 0.0288], ["O", "6i", 0.1699, 0.8301, 0.3237]]}}, "notes_on_the_results": {"notes": ["DFT reaches this structure both by itself and after a learned potential has taken the relaxation's first steps. No distortion of lower symmetry was looked for, except any that an order of spins or orbitals brings, so the crystal may be unstable against one.", "Another state ties with parallel spins, which are shown by convention.", "The lowest orders that were compared lie within 1 meV per magnetic atom of each other, so in this method the crystal would order only below about 10 K, if at all, unless other pairs of spins couple more strongly.", "Through its 6 O, Gd shares corners with 6 W. Through its 4 O, W shares corners with 3 Gd. That count leaves out Cs.", "The crystal lies 32 meV per atom above another structure of this formula, one from the Materials Project in space group C2/c. That structure has a formation energy of −2.735 eV per atom and 14.0 Å³ per atom, and is listed with 24 atoms in its primitive cell. On its own mesh of k-points, that structure's gap is 4.0 eV in r²SCAN (a full calculation may find another magnetic order, and a gap that differs by about 1 eV).", "The relaxed crystal is itself among the listed phases, one built by analogy with a form of CsTmW₂O₈.", "The magnetic order is undecided, since the lowest states are too close to rank with confidence.", "The gap depends on the order: in r²SCAN and on the same k-points, another state, with opposed spins and no net moment, has a gap that is 0.08 eV wider.", "The band gap is indirect, from M to Γ. Both edges of the gap belong to the majority spin. The least direct gap within one spin lies at Γ."]}, "run_times": {"relaxation_and_ground_state": ["The learned potential PET-OMat, first guess at the structure, which DFT may not use (12 atoms): 9 s on 4 vCPUs (AMD EPYC).", "r²SCAN single point, 7 runs (spin-polarised): from 11 s (12 atoms, 36 k-points, light settings) to 42 s (24 atoms, 32 k-points, light settings) on 4 vCPUs (Intel Xeon), summing to 2.7 min.", "r²SCAN single point, 2 runs (24 atoms, spin-polarised): 9 s (32 k-points, light settings) and 17 s (72 k-points) on 16 vCPUs (AMD EPYC).", "r²SCAN relaxation, 2 runs (12 atoms, 36 k-points, spin-polarised): 30 s (5 steps) and 37 s (8 steps) on 4 vCPUs (Intel Xeon).", "r²SCAN single point with band energies (12 atoms, 144 k-points, bands at 46 k-points, spin-polarised): 18 s on 16 vCPUs (Intel Xeon).", "r²SCAN single point with band energies, 2 runs (12 atoms, spin-polarised): 18 s (36 k-points, bands at 15 k-points) and 55 s (144 k-points, bands at 9 k-points) on 4 vCPUs (Intel Xeon).", "r²SCAN+SOC single point with band energies (12 atoms, 36 k-points, bands at 15 k-points): 12 s on 16 vCPUs (AMD EPYC).", "Together these used 36 vCPU-minutes."]}}